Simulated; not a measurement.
{"series": "Capture at the (+3/+2) level of W_Hf in Hf₀.₅Zr₀.₅O₂ in hafnia's polar orthorhombic form, with Hf and Zr in alternate (001) planes, alone and with a neighbouring defect", "what_changes": "the neighbour", "about": "These values are gathered from the members' own records, and the series may have further members that aren't given here. A pair of members is compared in the methods that have both. The methods disagree on it if two put it in opposite orders, each by more than any stated margin, and it's otherwise too close to tell if one is within that margin. Signs are counted likewise. A percentage is null where the mean size is within the margin. Agreement between methods doesn't show that they're right.", "quantities": [{"quantity": "the level above the valence band, in eV", "methods_and_checks": ["DFT, in supercells of 120 to 224 sites, with the screened hybrid HSE06, r²SCAN with 1/ε∞ of exact exchange (DD-r²SCAN), the middle-range hybrid HISS and plain r²SCAN. Each has its own band edges and its own curves, along the line between the two charges' minima. A small v is a vacancy. HSE06's levels passed their lab check, missing 55 measured ones, mostly in Si, Ge and GaN, by 0.13 eV on average (10% of the gap), while HISS's and r²SCAN's failed it. HSE06's differences within a host missed by 0.14 eV, nearly their own mean size, its only three in oxides were about 0.4 eV too shallow, and no gate oxide or silicon nitride was checked."], "members": [{"member": "W_Hf–H_i", "note": "Its own record has further notes.", "HSE06": 2.91, "DD-r²SCAN": 3.18, "HISS": 3.26, "r²SCAN": 2.29}, {"member": "N_O–W_Hf", "note": "It lies on site 2 of O's 4 kinds (2 Hf and 1 Zr at a mean 2.11 Å in the crystal). +2 is never the stable charge. Its own record has further notes. In N_O–W_Hf(+3), N has left its site.", "DD-r²SCAN": 1.93, "HISS": 2.26, "r²SCAN": 0.75}, {"member": "F_O–W_Hf", "note": "It lies on site 2 of O's 4 kinds (2 Hf and 1 Zr at a mean 2.11 Å in the crystal). Its own record has further notes.", "HSE06": 2.89, "DD-r²SCAN": 3.16, "HISS": 3.23, "r²SCAN": 2.26}, {"member": "Sr_Hf–W_Hf", "note": "Its own record has further notes. It's outside the gap in r²SCAN.", "HSE06": 0.44, "DD-r²SCAN": 0.78, "HISS": 0.84, "r²SCAN": -0.2}]}, {"quantity": "the mean of the two charges' relaxation energies, in eV", "methods_and_checks": ["DFT, in supercells of 120 to 224 sites, with the screened hybrid HSE06, r²SCAN with 1/ε∞ of exact exchange (DD-r²SCAN), the middle-range hybrid HISS and plain r²SCAN. Each has its own band edges and its own curves, along the line between the two charges' minima. A small v is a vacancy. These missed their lab check: 20 in HSE06, mostly in GaN, were too large by 0.17 eV on average (53% of their mean), as an offset and not a factor, though changes within a host were good to 28%."], "members": [{"member": "W_Hf–H_i", "note": "Its own record has further notes.", "HSE06": 0.99, "DD-r²SCAN": 1.02, "HISS": 1.09, "r²SCAN": 0.88}, {"member": "N_O–W_Hf", "note": "It lies on site 2 of O's 4 kinds (2 Hf and 1 Zr at a mean 2.11 Å in the crystal). +2 is never the stable charge. Its own record has further notes. In N_O–W_Hf(+3), N has left its site. In r²SCAN the relaxation energy of N_O–W_Hf(+3) is from a calculated point that the curves leave out, where the carrier has partly spread.", "HSE06": 2.46, "DD-r²SCAN": 2.55, "HISS": 2.67}, {"member": "F_O–W_Hf", "note": "It lies on site 2 of O's 4 kinds (2 Hf and 1 Zr at a mean 2.11 Å in the crystal). Its own record has further notes.", "HSE06": 1.01, "DD-r²SCAN": 1.05, "r²SCAN": 0.92}, {"member": "Sr_Hf–W_Hf", "note": "Its own record has further notes. HSE06's, DD-r²SCAN's and r²SCAN's rest on an extended curve.", "HSE06": 1.41, "DD-r²SCAN": 1.45, "HISS": 1.57}]}, {"quantity": "the classical barrier to capturing an electron, in eV, where the level is in the gap and the curves give one under 2.5", "methods_and_checks": ["DFT, in supercells of 120 to 224 sites, with the screened hybrid HSE06, r²SCAN with 1/ε∞ of exact exchange (DD-r²SCAN), the middle-range hybrid HISS and plain r²SCAN. Each has its own band edges and its own curves, along the line between the two charges' minima. A small v is a vacancy. These missed their lab check: half of 16 in HSE06 were 0.12 to 2.3 eV where the measured activation energy is under 0.09, so a high one doesn't show that the real capture is slow."], "members": [{"member": "W_Hf–H_i", "note": "Its own record has further notes. DD-r²SCAN's, HISS's and r²SCAN's rest on an extended curve."}, {"member": "N_O–W_Hf", "note": "It lies on site 2 of O's 4 kinds (2 Hf and 1 Zr at a mean 2.11 Å in the crystal). +2 is never the stable charge. Its own record has further notes. In N_O–W_Hf(+3), N has left its site. In HSE06 and r²SCAN the carrier moves to other atoms on the way to the conduction band, and the curves follow it."}, {"member": "F_O–W_Hf", "note": "It lies on site 2 of O's 4 kinds (2 Hf and 1 Zr at a mean 2.11 Å in the crystal). Its own record has further notes. HSE06's, DD-r²SCAN's, HISS's and r²SCAN's rest on an extended curve."}, {"member": "Sr_Hf–W_Hf", "note": "Its own record has further notes. HSE06's, DD-r²SCAN's and HISS's rest on an extended curve."}]}, {"quantity": "the classical barrier to capturing a hole, in eV, where the level is in the gap and the curves give one under 2.5", "methods_and_checks": ["DFT, in supercells of 120 to 224 sites, with the screened hybrid HSE06, r²SCAN with 1/ε∞ of exact exchange (DD-r²SCAN), the middle-range hybrid HISS and plain r²SCAN. Each has its own band edges and its own curves, along the line between the two charges' minima. A small v is a vacancy. These missed their lab check: half of 16 in HSE06 were 0.12 to 2.3 eV where the measured activation energy is under 0.09, so a high one doesn't show that the real capture is slow."], "members": [{"member": "W_Hf–H_i", "note": "Its own record has further notes."}, {"member": "N_O–W_Hf", "note": "It lies on site 2 of O's 4 kinds (2 Hf and 1 Zr at a mean 2.11 Å in the crystal). +2 is never the stable charge. Its own record has further notes. In N_O–W_Hf(+3), N has left its site."}, {"member": "F_O–W_Hf", "note": "It lies on site 2 of O's 4 kinds (2 Hf and 1 Zr at a mean 2.11 Å in the crystal). Its own record has further notes."}, {"member": "Sr_Hf–W_Hf", "note": "Its own record has further notes. DD-r²SCAN's rests on an extended curve.", "DD-r²SCAN": 0.05, "HISS": 0.06}]}]}